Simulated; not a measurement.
{"material": "amorphous SiO₂/largely crystalline HfO₂ with an oxide layer of 75% V and 25% Dy", "family": "dipole layers between amorphous silica and largely crystalline hafnia", "design": {"dopant": "V", "codopant": "Dy", "share": 25}, "added_cations_1e14_per_cm2": {"Dy": 1.81, "V": 5.44}, "method": "Learned potentials made this structure. NEP89 quenched the two films, and PET-MAD relaxed them, and then, with every mass set to 25 u, melted the middle of the stack at 5000 K, held it at 3200 K for 4.5 ps, cooled it to 1400 K in 9 ps and then to 100 K, and relaxed it. r²SCAN in our DFT code at 500 eV (PAW, Γ point, dipole correction) then relaxed it for up to 12 steps, towards 0.12 eV/Å. Atoms tagged 0 stayed where the potentials put them, and those tagged 2 moved as one body. The undoped stacks' and crystalline oxides' values were calculated beforehand in our DFT code, with the same PAW files. A threshold shift is the vacuum step of a blank, which is the same stack with a layer of HfO₂, less this stack's. The learned potential is poor for open 4f shells, so it melted Y in place of Dy, and only the DFT relaxation tells the two apart. There Dy is trivalent, with its 4f electrons held in the core, so their levels are left out of the gap.", "check_against_measurements": {"summary": "This method missed its check against measured shifts twice. At first, against the stack with no layer, only three of La, Al, Y, Mg and Sc had the right sign, where four were asked. The blank was brought in after that, and Ti, Ta, Sr and three lanthanides were tried, the last with Y standing in for them in the melt. Differences between layers were then 0.32 V off (root mean square), where 0.25 was allowed and predicting no change gives 0.44. Against the blank, ten of the 11 shifts were too negative, and two of the three measured as positive weren't reproduced. The most negative shift was about twice the largest reported for it, and for the four new elements with negative measured shifts, differences were no better than predicting none. So the check supports a large change's direction, and not its size. Most measured doses are unknown, and two values are inferred from abstracts. The other elements, and the gap, thickness and energy, are unchecked.", "properties": {"threshold shift": {"bar": "missed, with differences between layers 0.32 V off, where 0.25 was allowed and predicting no change gives 0.44, and two of three measured positive shifts not reproduced", "least_change_taken_as_resolved": "0.75 V"}}}, "limits": "There is no silicon channel, gate metal or fixed charge, and the layer was put at the interface by hand. The potentials have no explicit long-range electrostatics. PET-MAD's energies favour large dipoles more than r²SCAN's do, so it probably exaggerates differences between layers. The slab's free faces can set its gap. The melt's height is fixed by an assumed volume for each oxide, which the added thickness mostly repeats.", "caution": "Some of these results are doubtful; see the notes after them.", "zero_of_the_shifts": "The blank only adds HfO₂ to HfO₂, which should shift nothing, yet its vacuum step lies 0.26 ± 0.05 V from that of the stack with no layer, for an unknown cause. So the zero of these shifts is unsure by about that much, and those from the blank were mostly more negative than the measured ones. This layer's mean shift is negative from the blank and positive from the stack with no layer, so the calculation doesn't show which way it moves a threshold.", "cells": 124, "threshold_shift_V": {"mean": -0.246, "standard_error": 0.07}, "added_thickness_angstrom": {"mean": 3.38, "standard_error": 0.027}, "slab_gap_r2SCAN_plus_HSE06_opening_eV": {"mean": 3.099, "standard_error": 0.068}, "energy_per_cation_from_crystalline_oxide_eV": {"mean": -0.294, "standard_error": 0.033}, "single_cells_shifts_V": [-0.41, -2.23, -0.16, -1.72, -0.69, 0.53, -0.06, -0.48, 0.7, -0.91, -0.06, -0.32, -0.54, -2.16, -0.45, -0.82, -0.85, -0.94, 0.96, 1.42, -0.04, -1.08, -1.32, -1.8, -0.28, 0.32, -2.1, -0.54, -0.87, -0.55, -0.18, -0.89, -0.25, -0.06, -0.2, 0.08, -0.51, 0.61, 0.66, 0.21, -0.54, 0.28, -1.06, 0.34, 0.33, -0.78, 1.06, 1.05, 0.48, 0.49, -0.72, 0.65, 0.73, 1.07, -0.14, -0.53, -0.44, -0.59, -1.15, 0.6, 0.05, -0.56, -0.6, -0.34, -0.0, -1.63, -0.92, 0.63, 0.32, 0.34, -0.59, -0.21, -0.28, -0.21, -0.03, -1.79, -0.5, -0.36, 1.02, 0.88, -0.6, 0.08, -1.06, -0.53, 0.67, -0.69, -1.03, -0.87, 0.94, -0.41, 0.6, 0.13, -0.56, 0.69, -1.68, -1.73, -0.61, -0.93, -0.62, -1.4, 0.37, -0.33, -0.58, 0.47, -0.76, -0.95, 1.51, -0.21, 0.28, -0.11, 0.4, 0.12, 0.75, -1.16, 0.2, 0.38, -0.46, -0.01, 0.48, 0.75, -0.94, -0.21, -0.36, 1.1], "report": "Means over 124 cells, each ± its standard error. Learned potentials melted, quenched and relaxed them, and r²SCAN relaxed their middles further.\nLeft out: 3 because the gap was under 0.2 eV; 1 because an atom of the melt reached an outer face.\nThreshold shift from the blank: −0.25 ± 0.07 V. Single cells scatter by 0.78 V, with quartiles of −0.70, −0.28 and +0.34 V.\nThat is a dipole of −0.09 ± 0.03 D for each added cation, counted positive where the hafnia's side is positive.\nFrom the stack with no layer, the shift would be +0.02 ± 0.08 V. The check against measurements didn't settle which zero is better.\nFormal ionic charges on the same atoms, with no electronic screening, would give −0.06 ± 0.40 V from the blank.\nIn 4 of the cells, HSE06 at fixed atoms moves the shift by −0.07 ± 0.02 V. That isn't included.\nMeasured with Dy alone, in other stacks: about −0.25 V from a 1 nm cap, of which an unknown share reached the interface (Van Elshocht et al., Journal of Vacuum Science and Technology B 27, 209, 2009).\nNo measured shift was compared for V.\nDy: effective coordination number 5.4, with Dy–O bonds of 2.26 Å. Of its oxygens, 23% also bind Si and 50% Hf. Its depths have a standard deviation of 1.8 Å.\nV: effective coordination number 3.9, with V–O bonds of 1.72 Å. Of its oxygens, 17% also bind Si and 55% Hf. Its depths have a standard deviation of 1.9 Å.\nAgainst the stack with no layer, Si–O–Si bridges change by +0.3 ± 0.2 a cell, and oxygens on just one Si by −0.6 ± 0.4. Against the blank, whose HfO₂ itself opens about two bridges, they change by +2.4 ± 0.2 and −4.8 ± 0.4.\nThickness added to the stack with no layer: +3.38 ± 0.03 Å. The melt was held 3.22 Å taller, by an assumed 44.4 Å³ for each added cation with its oxygen, so this thickness mostly repeats an input.\nGap of the whole slab: 3.10 ± 0.07 eV, against 5.09 in the blank. It is r²SCAN's mean of 1.89 eV, plus the 1.21 eV that HSE06 adds in 4 of the cells.\nIn r²SCAN the highest filled state lies 95% on O, with 40% in the two unmelted outer layers. In r²SCAN the lowest empty state lies 72% on V, 25% on O, with 1% in the two unmelted outer layers. A state's shares are as our DFT code divides it among the atoms, and another division would give other shares.\nEnergy to take in a cation from Dy₂O₃ (space group 206, relaxed in r²SCAN in VASP) and V₂O₅ (space group 59, relaxed in r²SCAN in VASP): −0.29 ± 0.03 eV. It includes what the fast quench leaves in the glass.\nThe learned potential is poor for open 4f shells, so it melted Y in place of Dy, and only the DFT relaxation tells the two apart. There Dy is trivalent, with its 4f electrons held in the core, so their levels are left out of the gap.\nr²SCAN's root mean square force on the melted atoms was 0.19 eV/Å before it relaxed them. The largest force left in a cell has a median of 0.10 eV/Å, and is at most 3.26.", "notes_on_the_results": {"known_limit": "Where our DFT code holds a lanthanide's 4f shell in the core, it uses pslibrary's PAW files with an added f projector. That projector was set by agreement with VASP, so a repeat in VASP isn't wholly independent. "}, "run_times": ["melt and quench of 2 cells with the learned potential PET-MAD, 64 runs (170 atoms): 2,067 to 5,485 s each on 4 vCPUs (AMD EPYC, Intel Xeon).", "r²SCAN relaxation in our DFT code, 127 runs (170 atoms): 118 to 1,572 s each on 16 vCPUs (AMD EPYC, Intel Xeon).", "HSE06 single point in our DFT code, 4 runs (170 atoms): 917 to 1,765 s each on 16 vCPUs (AMD EPYC, Intel Xeon)."]}